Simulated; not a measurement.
{"formula": "Ti2CoB2", "space_group": "Cmmm", "property": "magnetic moments under pressure", "method": {"name": "r²SCAN, from cells of slightly less and more volume with the shape and atoms relaxed, at 0 K", "program": "dft", "known_error": "In our tests of r²SCAN on three strongly magnetic metals, the net moment's fall with pressure was within 12% of the measured one in two of them, but three times too small in YFe₂, and in 29 crystals whose d ln m/d ln V was 1 or more, another meta-GGA found no magnetic order in half, and typically differed by a factor of two in the rest."}, "notes": ["The remaining notes are on the crystal's structure and ground state.", "r²SCAN puts the magnetic metals Cr, Fe and Co too low in energy beside many of their compounds, so one that has been made can seem unstable, most of all where that element is among its competing phases.", "r²SCAN can give a metal moments that are too large, or that the real one lacks, and can choose the wrong order."], "structure": {"cell": {"a": 3.009, "b": 10.887, "c": 3.195}, "sites": [["Ti", "4i", 0, 0.1355, 0], ["Co", "2c", 0.5, 0, 0.5], ["B", "4j", 0, 0.2926, 0.5]], "relaxed_in": "r²SCAN", "starting_structure": "a calculated one from the Open Quantum Materials Database"}, "values": {"log_moment_slope_with_log_volume": 1.86, "hydrostatic_bulk_modulus_GPa": 207}, "ground_state": {"method": "r²SCAN", "program": "dft", "energy_above_hull_meV_per_atom": 25, "magnetic_order": "ferromagnetic"}, "notes_on_the_results": {"notes": ["With 2% less and more volume (steps of 0.02 in ln V), and the shape and atoms relaxed, in the same magnetic order, the pressure changes by +4.33 and −3.96 GPa, which is a bulk modulus of 207 GPa. Each 1% of volume changes a by 0.29%, b by 0.37% and c by 0.35%.", "The integral of the spin density's size, which is 0.35 μB per atom, changes by −3.65% when squeezed and by +3.79% when stretched, so d ln m/d ln V is 1.86. The net moment changes by −0.018 and +0.018 μB per formula unit."]}, "run_times": {"this_property": ["r²SCAN relaxation in a fixed cell, 8 runs (5 atoms, 1,728 k-points, spin-polarised, 3 steps): 9 to 15 s each on 16 vCPUs (AMD EPYC), summing to 97 s."]}}